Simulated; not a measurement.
{"formula": "BeZnSi2As4", "space_group": "I-4", "property": "point defect", "of": {"defect": "O on As's site"}, "method": {"name": "HSE06 supercell at one k-point, with the atoms held where r²SCAN left them after a search in PBEsol, and corrected for its size", "program": "VASP 6.6.1, with our DFT code for the band gap and the permittivities, and pydefect 0.10.1 for the correction", "known_error": "Twenty donors' levels were 0.13 eV from measured ones on average, but the eight deeper than 0.1 eV were 0.3 off and the worst 1.2."}, "notes": ["Charges from +1 to −1 were calculated, in a supercell of 48 atoms whose images lie 10.2 Å apart. There, at one mean-value k-point, away from Γ, VASP relaxed nine defect structures with PBEsol, and then, with r²SCAN, the best at each charge that the defect held. A relaxation stops, often at its first step in the second functional, once it is predicted to gain under 4 meV more in the first or 8 meV in the second, and that gain is counted. One that runs out of steps may have up to 50 meV left. The size correction (after Kumagai and Oba) uses a static permittivity of 11.5 to 11.7 by axis.", "Only the nearest neighbours are listed, so longer bonds may be left out.", "The remaining notes are on the crystal's structure and ground state.", "The gap in r²SCAN is typically 20 to 30% too narrow, by our tests."], "caution": "Some of these results are doubtful; see the notes after them.", "structure": {"cell": {"a": 5.464, "c": 10.814}, "sites": [["Be", "2a", 0, 0, 0], ["Zn", "2c", 0, 0.5, 0.25], ["Si", "2b", 0, 0, 0.5], ["Si", "2d", 0, 0.5, 0.75], ["As", "8g", 0.2374, 0.248, 0.8802]], "relaxed_in": "r²SCAN", "starting_structure": "a calculated one from the Open Quantum Materials Database"}, "values": {"host_band_gap_eV": 1.76, "stable_charges": [1, -1], "transition_levels": [{"charges": "+1/-1", "above_valence_band_eV": 0.91, "below_conduction_band_eV": 0.85}]}, "ground_state": {"method": "r²SCAN", "program": "our DFT code", "energy_above_hull_meV_per_atom": 10, "magnetic_order": "none"}, "notes_on_the_results": {"notes": ["VASP then ran HSE06 on four of the defect's structures and on the perfect cell, with the atoms held. Those are the states that were stable in r²SCAN or might become so, and the hybrid hasn't tested any other charge. The valence-band top is the perfect cell's highest level, moved by r²SCAN's step from its k-point to the true top, and the gap of 1.8 eV is HSE06's by our DFT code.", "As the Fermi level rises through the gap, the defect's charge goes from +1 to −1. (+1/−1) lies 0.91 eV above the valence-band top and 0.85 eV below the conduction-band bottom. It takes more than one electron at once (negative U), and there the charge 0 lies 0.18 eV higher.", "Counting from the valence-band top, the study from r²SCAN's energies, in the same gap, has (+1/−1) at 0.81 eV.", "At a charge of +1, it has 2 Si at 1.71 Å, where As had 1 Be at 2.28 Å, 2 Si at 2.37 Å and 1 Zn at 2.42 Å (of which 1 Be is now 3.49 Å away and 1 Zn is now 3.23 Å away), and lies 0.9 Å off the site. At a charge of −1, it has 1 Be at 1.57 Å, 1 Si at 1.64 Å and 1 Zn at 2.59 Å, where As had 1 Be at 2.28 Å, 2 Si at 2.37 Å and 1 Zn at 2.42 Å (of which 1 Si is now 3.06 Å away), and lies 1.0 Å off the site, and one Zn atom has moved 1.0 Å towards the defect's site.", "At a charge of 0, HSE06 leaves a force of 0.8 eV/Å, net of any in the perfect cell, on an atom of a localised state that misses being stable by 0.18 eV, so that state might gain up to some tenths of an eV by relaxing."]}, "run_times": {"this_property": ["Our DFT code, r²SCAN single point (8 atoms, 75 k-points): 8 s on 4 vCPUs (AMD EPYC).", "Our DFT code, HSE06 single point with band energies (8 atoms, 5×5×5 k-mesh, bands at 4 k-points): 80 s on 16 vCPUs (AMD EPYC).", "Our DFT code, r²SCAN single point with band energies (8 atoms, 128 k-points, bands at 4 k-points): 11 s on 4 vCPUs (AMD EPYC).", "Our DFT code, r²SCAN DFPT Γ-point phonons, permittivity and Born charges with their ground state (8 atoms, 128 k-points, 432-point k-mesh for the density and further k-points of its own for the field's response): 55 s on 16 vCPUs (AMD EPYC).", "pydefect, finite-size charge corrections, 13 runs: 2 to 3 s each on 4 vCPUs (AMD EPYC), summing to 35 s.", "Its runs, timed or not, include those on the perfect crystal, and the semilocal search for the defect's structures."]}}